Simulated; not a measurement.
{"formula": "Li2CuP4O12", "space_group": "P-1", "property": "relaxed structure and formation energy", "method": {"name": "r²SCAN+U (U = 3 eV on Cu)", "program": "dft", "known_error": "On oxides, oxysalts and halides of mono- and divalent Cu in our tests, each left out of the fit of its elements' energies, it missed measured formation enthalpies by 0.02 eV per atom on average. Its competing phases and elements may have used any of our builds. Put on one zero, their energies agreed within 0.13 meV per atom in nine of ten, but about one magnetic run in fifty ended in another state."}, "notes": ["The hull is built from a list of measured and predicted phases of these elements, in the same method. Most of those were relaxed by a learned potential and then loosely by DFT, which in a few left the potential's cell as it was.", "The energies of the metals with a U, and of O₂, F₂ and Cl₂, each have a shift that is fitted to measured formation enthalpies.", "A label such as P1 counts that element's sites, in the structure's order.", "The formation energy is relative to bcc Li, Cu's fitted energy, black P (measured enthalpies usually start from red P or else from white P, which lies higher) and O₂'s fitted energy.", "In our tests on ten oxides and oxychlorides of divalent Cu, the gap in r²SCAN with a U missed measured ones by 0.4 eV on average, and was from 1.0 too narrow to 0.4 too wide.", "r²SCAN+U can choose the wrong magnetic order, or give one to a crystal that really has none."], "caution": "Some of these results are doubtful; see the notes after them.", "values": {"formation_energy_eV_per_atom": -2.323, "energy_above_hull_meV_per_atom": 12, "band_gap_eV": 2.63, "gap_is_direct": false, "least_direct_gap_eV": 2.95, "density_g_per_cm3": 2.9, "volume_Å3_per_atom": 11.85, "magnetic_order": "ferromagnetic", "kind_of_order_is_decided_in_this_method": false, "net_moment_μB_per_formula_unit": 1.0, "dimensions_of_bonding": 3, "is_polar": false, "nearest_neighbours_Å": {"P–O": 1.47, "Cu–O": 1.92, "Li–O": 1.95}, "neighbours": {"Li": "5 O at 1.95 to 2.19 Å", "Cu": "4 O (2 at 1.92 and 2 at 1.94 Å) [CuO₄ square, angles 85 to 95°]", "P1 and P2": "4 O at 1.47 to 1.60 Å", "O1 and O3": "1 P at 1.51 to 1.52 Å, 1 Cu at 1.92 to 1.94 Å and 1 Li at 2.10 to 2.19 Å", "O2 and O5": "2 P at 1.59 to 1.60 Å (131 to 142° apart)", "O4": "1 P at 1.47 Å and 2 Li at 1.95 and 2.07 Å", "O6": "1 P at 1.47 Å and 1 Li at 1.96 Å"}, "shortest_distances_of_other_pairs_Å": {"Li–Li": 2.84, "Li–Cu": 3.12}, "lowest_mixture_of_other_formulas": [{"formula": "LiCuP3O9", "space_group": "P2_12_12_1", "share_of_atoms": 0.737, "formation_energy_eV_per_atom": -2.259, "structure_is_from": "the Materials Project"}, {"formula": "LiPO3", "space_group": "P2/c", "share_of_atoms": 0.263, "formation_energy_eV_per_atom": -2.547}], "energy_above_that_mixture_meV_per_atom": 12}, "structure": {"cell": {"a": 5.173, "b": 6.907, "c": 7.049, "alpha": 107.78, "beta": 94.54, "gamma": 107.15}, "sites": [["Li", "2i", 0.3427, 0.2766, 0.4336], ["Cu", "1a", 0, 0, 0], ["P", "2i", 0.1349, 0.5777, 0.7706], ["P", "2i", 0.3322, 0.7916, 0.2068], ["O", "2i", 0.0345, 0.2742, 0.2014], ["O", "2i", 0.0586, 0.661, 0.2643], ["O", "2i", 0.2811, 0.9913, 0.1898], ["O", "2i", 0.3018, 0.5623, 0.6099], ["O", "2i", 0.3307, 0.6396, 0.983], ["O", "2i", 0.4169, 0.1777, 0.6586]], "relaxed_in": "r²SCAN+U (U = 3 eV on Cu)", "before_relaxation": {"source": "a calculated one from the Alexandria database", "space_group": "P-1", "cell": {"a": 5.317, "b": 7.017, "c": 7.184, "alpha": 108.56, "beta": 94.61, "gamma": 105.59}, "sites": [["Li", "2i", 0.351, 0.2781, 0.4319], ["Cu", "1a", 0, 0, 0], ["P", "2i", 0.134, 0.5767, 0.7735], ["P", "2i", 0.3155, 0.7855, 0.2092], ["O", "2i", 0.0363, 0.276, 0.2008], ["O", "2i", 0.0506, 0.6597, 0.2673], ["O", "2i", 0.2635, 0.9851, 0.1949], ["O", "2i", 0.3037, 0.5625, 0.618], ["O", "2i", 0.3174, 0.6344, 0.9865], ["O", "2i", 0.4405, 0.1866, 0.6577]]}}, "notes_on_the_results": {"notes": ["DFT reaches this structure both by itself and after a learned potential has taken the relaxation's first steps. No distortion of lower symmetry was looked for, except any that an order of spins or orbitals brings, so the crystal may be unstable against one.", "Another state ties with parallel spins, which are shown by convention.", "The lowest orders that were compared lie within 1 meV per magnetic atom of each other, so in this method the crystal would order only below about 10 K, if at all, unless other pairs of spins couple more strongly.", "Through its 5 O, Li shares edges with 1 Li and 1 Cu, and corners with 5 P. Through its 4 O, Cu shares edges with 2 Li, and corners with 4 P. Through its 4 O, P1 shares corners with 3 Li, 1 Cu and 2 P (P–O–P 131 to 142°). Through its 4 O, P2 shares corners with 2 Li, 1 Cu and 2 P (P–O–P 131 to 142°).", "Another structure of this formula, one from the Materials Project in space group Pnma, lies 10 meV per atom above the crystal.", "The magnetic order is undecided, since the lowest states are too close to rank with confidence.", "The gap depends on the order: in r²SCAN+U and on the same k-points, another state, with opposed spins and no net moment, has a gap that is 0.07 eV wider.", "Occupations of the d shells' natural orbitals, out of 1 for each spin, with U = 3 eV on Cu: Cu, majority 1.00 × 3, 0.99, 0.98 and minority 1.00 × 3, 0.98, 0.30.", "The electrons with a U may settle in several states, and this is the lowest that a search found in this cell.", "The band gap runs from the top of the valence bands at the zone-boundary point k = (0.5, −0.5, 0) in the majority spin to the bottom of the conduction bands at the zone-boundary point k = (0.5, 0, −0.5) in the other. The least direct gap within one spin lies at a point near k = (0.03, 0.41, 0.16). Here k is in the reciprocal axes of the conventional cell."]}, "run_times": {"relaxation_and_ground_state": ["The learned potential PET-MAD, first guess at the structure, which DFT may not use (19 atoms): 12 s on 4 vCPUs (Intel Xeon).", "r²SCAN+U single point, 20 runs (spin-polarised): from 6 s (19 atoms, 36 k-points, light settings) to 39 s (19 atoms, 180 k-points) on 16 vCPUs, summing to 5.0 min.", "r²SCAN+U single point (19 atoms, 48 k-points, light settings): 7 s on 4 vCPUs (AMD EPYC).", "r²SCAN+U search for the lowest filling of the orbitals, 3 runs (19 atoms, 12 k-points, spin-polarised, light settings): 9 to 16 s each on 4 vCPUs, summing to 34 s.", "r²SCAN+U relaxation, 2 runs (19 atoms, spin-polarised): 17 s (36 k-points, 7 steps) and 22 s (48 k-points, 10 steps) on 16 vCPUs (Intel Xeon).", "r²SCAN+U single point with band energies, 3 runs (19 atoms, 210 k-points, spin-polarised): from 31 s (bands at 38 k-points) to 51 s (bands at 156 k-points) on 16 vCPUs (Intel Xeon), summing to 2.0 min.", "Together these used 2.1 vCPU-hours."]}}